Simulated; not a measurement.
{"formula": "Hf2RhPd5", "space_group": "Pbam", "property": "Bader charges", "method": {"name": "r²SCAN, with Bader's analysis of the density", "program": "our DFT code", "known_error": "In our tests on over 100 crystals, our DFT code's and VASP's mean charges of an element differed by 0.01 e in the median, and by about 0.3 e at most, in perchlorates, where our DFT code's match a calculation with all the electrons."}, "notes": ["A Bader charge is not an oxidation state: in a salt it's usually smaller, and in an alloy it also counts how the atoms share the space.", "Our own script averages the atoms' charges, and gives any maximum of the density on a bond between two like atoms of a non-metal or metalloid to those atoms.", "Electrons between the atoms, as in an electride, count as an atom's unless the density has a maximum there.", "The values leave out spin–orbit coupling."], "values": {"mean_charges_e": {"Hf": 1.82, "Rh": -0.7, "Pd": -0.59}, "mean_basin_volumes_Å3": {"Hf": 12.3, "Rh": 17.0, "Pd": 16.7}}, "structure": {"cell": {"a": 5.639, "b": 11.279, "c": 3.934}, "sites": [["Hf", "4g", 0.2356, 0.1203, 0], ["Rh", "2b", 0, 0, 0.5], ["Pd", "2d", 0, 0.5, 0.5], ["Pd", "4g", 0.2424, 0.3734, 0], ["Pd", "4h", 0.0114, 0.7495, 0.5]], "relaxed_in": "r²SCAN", "starting_structure": "a calculated one from the Alexandria database"}, "ground_state": {"method": "r²SCAN", "program": "our DFT code", "energy_above_hull_meV_per_atom": 0, "magnetic_order": "none"}, "run_times": {"this_property": ["Our DFT code, r²SCAN single point with Bader charges (16 atoms, 378 k-points): 44 s on 16 vCPUs (Intel Xeon)."]}}